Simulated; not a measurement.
{"formula": "Ru3Al2Si3", "space_group": "P-1", "property": "electric field gradients and quadrupole couplings", "method": {"name": "r²SCAN", "program": "dft", "known_error": "In our tests on 74 crystals, 83 quadrupole couplings of various elements lay typically 10% from the measured ones, and within 25% four times in five, though small ones can be far off."}, "notes": ["The gradients are for atoms at rest. Vzz is the tensor's principal value of largest size. A coupling is the size of eQVzz/h, for the isotope's tabulated quadrupole moment Q (Stone, IAEA, INDC(NDS)-0833, 2021). A site's number counts its element's sites in the structure's order.", "The remaining notes are on the crystal's structure and ground state.", "In an intermetallic compound, boride, carbide or silicide of a transition metal, the gap in r²SCAN can be too wide as well as too narrow."], "caution": "Some of these results are doubtful; see the notes after them.", "structure": {"cell": {"a": 4.756, "b": 6.635, "c": 7.817, "alpha": 102.7, "beta": 106.35, "gamma": 100.59}, "sites": [["Ru", "2i", 0.0399, 0.2886, 0.4217], ["Ru", "2i", 0.1372, 0.32, 0.0571], ["Ru", "2i", 0.3683, 0.0269, 0.2343], ["Al", "2i", 0.048, 0.643, 0.2681], ["Al", "2i", 0.4219, 0.6749, 0.0592], ["Si", "2i", 0.1891, 0.9771, 0.8884], ["Si", "2i", 0.2657, 0.0253, 0.5227], ["Si", "2i", 0.4589, 0.5848, 0.6484]], "relaxed_in": "r²SCAN", "starting_structure": "a guess, made by putting other elements into another crystal's structure, and relaxing or resizing it with learned potentials"}, "values": {"sites": {"Ru1": {"Vzz_1e21_V_per_m2": -2.71, "asymmetry": 0.17, "isotope": "101Ru", "quadrupole_coupling_size_MHz": 30.1, "highest_NQR_line_MHz": 8.99}, "Ru2": {"Vzz_1e21_V_per_m2": -5.81, "asymmetry": 0.59, "isotope": "101Ru", "quadrupole_coupling_size_MHz": 64.6, "highest_NQR_line_MHz": 18.3}, "Ru3": {"Vzz_1e21_V_per_m2": -3.2, "asymmetry": 0.35, "isotope": "101Ru", "quadrupole_coupling_size_MHz": 35.6, "highest_NQR_line_MHz": 10.4}, "Al1": {"Vzz_1e21_V_per_m2": 4.07, "asymmetry": 0.92, "Vzz_axis": "at 69° to its shortest bond (to Ru)", "isotope": "27Al", "quadrupole_coupling_size_MHz": 14.4, "highest_NQR_line_MHz": 3.87}, "Al2": {"Vzz_1e21_V_per_m2": 5.39, "asymmetry": 0.3, "Vzz_axis": "at 78° to its shortest bond (to Ru)", "isotope": "27Al", "quadrupole_coupling_size_MHz": 19.1, "highest_NQR_line_MHz": 5.63}, "Si1": {"Vzz_1e21_V_per_m2": 2.79, "asymmetry": 0.94}, "Si2": {"Vzz_1e21_V_per_m2": -5.84, "asymmetry": 0.28}, "Si3": {"Vzz_1e21_V_per_m2": -4.87, "asymmetry": 0.55}}}, "ground_state": {"method": "r²SCAN", "program": "dft", "energy_above_hull_meV_per_atom": 0, "magnetic_order": "none"}, "notes_on_the_results": {"notes": ["By Löwdin's projections, Al1's p orbital along the axis of Vzz holds 0.53 electrons, and the two across it 0.75 each on average; Al2's p orbital along the axis of Vzz holds 0.54 electrons, and the two across it 0.78 each on average. These counts move charge from anions to cations, so they compare only between sites with like neighbours, and to about 0.03 electron. In our tests such counts followed large changes of a gradient, but not always those of about 10%.", "Where the asymmetry is near 1, Vzz's sign and axis say little."]}, "run_times": {"this_property": ["r²SCAN single point with electric field gradients (16 atoms, 192 k-points): 7 s on 16 vCPUs (AMD EPYC).", "r²SCAN single point (16 atoms, 192 k-points): 16 s on 16 vCPUs (AMD EPYC).", "Together these used 6.1 vCPU-minutes."]}}